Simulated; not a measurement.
{"formula": "Al2Se2S", "space_group": "I4_1md", "property": "refractive index and optical absorption", "method": {"name": "r²SCAN+rVV10 by independent particles, moved to HSE06's gap, without excitons, local fields, phonons or spin–orbit coupling", "program": "dft", "known_error": "In our tests on 54 crystals with direct gaps over 1.2 eV, it missed the refractive index measured below the gap by 3% on average, while Abbe numbers were about a quarter too high, and absorption near the edge was often only half the measured."}, "notes": ["The onsets share the error of HSE06's gap. In our tests on 150 semiconductors to which it gave 1 to 4 eV, HSE06 missed the measured gap by 0.3 eV on average, and was up to about 1 eV too narrow in ionic ones.", "The remaining notes are on the crystal's structure and ground state.", "The gap in r²SCAN+rVV10 is typically 20 to 30% too narrow, by our tests."], "values": {"refractive_index_at_long_wavelengths": 2.15, "electronic_permittivity": 4.64, "refractive_index_at_589_nm": 2.23, "refractive_index_at_589_nm_by_polarisation": {"across c": 2.23, "along c": 2.24}, "birefringence_at_long_wavelengths": 0.005, "birefringence_at_589_nm": 0.003, "abbe_number": 20, "onset_of_direct_absorption_at_1_per_μm_eV": 4.08, "onset_above_band_gap_eV": 0.57, "onset_of_direct_absorption_at_10_per_μm_eV": 4.91, "direct_absorption_at_589_nm_per_μm": 0, "efficiency_of_an_ideal_solar_cell_0.5_μm_thick_by_direct_absorption_percent": 0.2}, "structure": {"cell": {"a": 6.949, "c": 11.098}, "sites": [["Al", "8b", 0, 0.234, 0], ["Se", "8b", 0, 0.244, 0.2166], ["S", "4a", 0, 0, 0.6409]], "relaxed_in": "r²SCAN+rVV10", "starting_structure": "a calculated one from the Open Quantum Materials Database"}, "ground_state": {"method": "r²SCAN+rVV10", "program": "dft", "energy_above_hull_meV_per_atom": 64, "magnetic_order": "none"}, "notes_on_the_results": {"notes": ["Every transition is moved up by 0.48 eV, which makes the least direct gap 3.50 eV, as in HSE06. That is also its band gap.", "The transition across r²SCAN+rVV10's least direct gap, at Γ, is weak: its Kane energy 2|p|²/m is 0.44 eV, as a mean over polarisations (0.66 across c and 0.00 along c). That is summed over the 2 transitions within about 0.03 eV of the lowest. The first transition at that point whose mean Kane energy is 1 eV or more lies 0.59 eV higher.", "Direct absorption that is under 1 per μm, but can still matter in a thick piece, begins at the least direct gap of 3.50 eV.", "Some polarisation reaches 1 per μm at 4.05 eV, and at 4.40 eV all of them do, a spread of 0.35 eV. By axis, it is first reached at 4.05 eV across c and 4.40 eV along c.", "Up to 11 eV, the mean ε₂, smoothed by 0.1 eV, has peaks of 11 at 6.2 eV and 11 at 6.9 eV."]}, "run_times": {"this_property": ["HSE06 single point with band energies (10 atoms, 3×3×3 k-mesh, bands at 3 k-points): 17 s on 16 vCPUs (AMD EPYC).", "r²SCAN+rVV10 single point with independent-particle optics (10 atoms, 75 k-points, 93 bands, k·p interpolation between the k-points): 44 s on 4 vCPUs (AMD EPYC).", "r²SCAN+rVV10 single point with independent-particle optics (10 atoms, 75 k-points, 1 k-point for the optics, 22 empty bands): 31 s on 4 vCPUs (AMD EPYC).", "Together these used 9.5 vCPU-minutes."]}}